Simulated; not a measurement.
{"material": "HfNi₂Si₂ on GaN(000-1)", "family": "contacts to nitride semiconductors", "design": {"semiconductor": "GaN", "face": "(000-1)", "contact": "HfNi2Si2"}, "name": "HfNi₂Si₂ on GaN(000-1)", "semiconductor": "GaN", "semiconductor_face": "(000-1)", "contact": "HfNi2Si2", "contact_structure": "relaxed from COD 1539240", "contact_space_group": "I4/mmm", "spin": "none, so any magnetic order is left out", "terminating_element": null, "segregated_element": null, "method": "Periodic cells of alternating semiconductor and contact, each with two interfaces and its own orientation of the contact, which takes the strain. The learned potential PET-MAD chose each cell's endings and arrangement. Our DFT code then relaxed all but the semiconductor's middle in r²SCAN (PAW, 480 eV). A barrier joins r²SCAN's Fermi level to the bulk's HSE06 band edges through the electrostatic potential in that middle, with spin–orbit coupling in the valence edge. It is the named face's, and the interface energy is the mean of that face's and the opposite one's. The interface energy is against the bulk semiconductor and the strained contact, whose strain energy is the learned potential's, at the chemical potentials given, which are in the middle of any range that is left free, and against the pure element for any added atoms. That with no reservoir has each cell at the potentials that favour it least, of those that the two crystals allow. A relaxation has settled once its forces are under 0.12 eV/Å and the next step promises under 0.03 eV, or once they are under 0.35 eV/Å and two steps have gained under 0.03 eV.", "check_against_measurements": {"summary": "This method failed its comparison with measurements on such contacts. Against published electron barriers of 13 contacts on GaN and AlN, it was 1.16 eV off (root mean square), though studies of n-type and p-type layers differ by more than that among themselves. Within one study, the difference between two contacts was 1.00 eV off, which is worse than the 0.42 eV of predicting none. AlGaN₂, BN, most compounds and interface energies are unchecked. That comparison came before the search was made to favour stoichiometric faces, and a rerun of most of its cases was still worse than predicting none. The calculated gaps of GaN and AlN are 3.15 and 5.61 eV, against a measured 3.43 (Liu et al., MRS Proceedings) and 6.02 (Physical Review B 82, 075208, 2010). So these values are this method's, and aren't known to be a real contact's.", "properties": {}}, "notes": ["with one cell, the barrier is that of the arrangement found, and another search could give a different one", "on this polar face the barrier is rough, as the potential's slope in the semiconductor's middle is followed in a straight line to the face", "every interface is clean and at 0 K; the search lets the outer 3 to 4 Å of each crystal mix, which for a reactive metal can take up most or all of the contact, as that may be only 11 Å thick", "the search is short and can miss the lowest arrangement, and the barriers have no image lowering or band bending", "the k-mesh is shifted to leave out the zone's centre, so states at a band's very edge aren't sampled; a negative barrier means that the Fermi level lies in the band, and its size is rough", "VASP supplied the band edges' small steps from the k-mesh to the true extrema, and the spin–orbit shift", "in choosing the cells, any more or less N than a stoichiometric face has was priced at whichever end of the semiconductor's range of chemical potentials favours it least", "the search could add or remove outer atoms, so the element that meets the contact needn't be the one that usually ends this face"], "caution": "Some of these results are doubtful; see the notes after them.", "electron_barrier_eV": 0.16, "hole_barrier_eV": 2.99, "hse06_band_gap_eV": 3.15, "interface_energy_J_per_m2": 0.57, "interface_energy_with_no_reservoir_J_per_m2": 1.56, "values_are": "means over the cells", "cells_without_a_result": 0, "barrier_standard_error_eV": 0.27, "barrier_standard_error_is": "from the 0.27 eV by which such a contact's cells usually scatter", "chemical_potentials_against_the_elements_eV": {"Ga": -0.65, "N": -0.65, "Hf": -1.29, "Ni": -0.65, "Si": -0.65}, "cells": [{"contact_face": "(110)", "contact_strains_percent": [4.9, -0.6], "area_angstrom2": 26.4, "formula": "Ga24Hf6N27Ni10Si12", "electron_barrier_eV": 0.16, "hole_barrier_eV": 2.99, "interface_energy_J_per_m2": 0.57, "rough_electron_barrier_at_the_opposite_face_eV": 0.52, "k_mesh": [6, 6, 1], "largest_force_eV_per_angstrom": 0.08, "relaxation_settled": true, "thickest_mixed_layer_angstrom": 0.0, "contact_atoms": 28, "contact_atoms_over_3.6_angstrom_from_the_semiconductors": 18, "structure_from_the_learned_potential": {"lattice_angstrom": [[4.783, 2.761, 0.0], [-4.783, 2.761, 0.0], [2.494, -0.391, 36.87]], "species": ["Hf", "Si", "Si", "Ni", "Ni", "Si", "Si", "Hf", "N", "N", "N", "N", "Ga", "Ga", "Ga", "N", "N", "Ga", "Ga", "Ga", "N", "N", "N", "Ga", "Ga", "Ga", "N", "N", "N", "Ga", "Ga", "Ga", "N", "N", "N", "Ga", "Ga", "Ga", "N", "N", "N", "Ga", "Ga", "Ga", "N", "N", "N", "Ga", "Ga", "Ga", "N", "N", "N", "Ga", "Ga", "Ga", "N", "N", "N", "Si", "Si", "Hf", "Ni", "Ni", "Hf", "Si", "Si", "Ni", "Ni", "Hf", "Si", "Si", "Ni", "Ni", "Hf", "Si", "Si", "Ni", "Ni"], "cartesian_positions_angstrom": [[0.703, 4.081, -13.8], [-1.117, 1.695, -13.814], [-2.274, 3.694, -13.813], [3.057, 2.687, -12.541], [0.677, 1.296, -12.539], [-0.052, 5.547, -10.751], [1.596, 2.691, -10.75], [-1.57, 2.765, -11.277], [3.166, 3.521, -10.033], [1.446, 0.975, -10.031], [0.162, 3.769, -10.162], [-1.583, 2.763, -7.5], [0.012, 3.685, -8.106], [1.585, 0.916, -8.061], [-1.599, 0.91, -8.06], [1.583, 2.759, -7.464], [-0.004, -0.013, -7.465], [-1.588, 2.764, -5.506], [0.001, -0.005, -5.493], [1.591, 2.761, -5.494], [-3.186, 3.678, -4.888], [3.188, 3.683, -4.888], [-0.001, 3.68, -4.881], [-3.188, 3.682, -2.917], [3.188, 3.682, -2.917], [0.0, 3.682, -2.917], [-1.594, 2.761, -2.277], [0.0, 0.0, -2.277], [1.594, 2.761, -2.277], [-1.594, 2.761, -0.32], [0.0, 0.0, -0.32], [1.594, 2.761, -0.32], [-3.188, 3.682, 0.32], [3.188, 3.682, 0.32], [0.0, 3.682, 0.32], [-3.188, 3.682, 2.277], [3.188, 3.682, 2.277], [0.0, 3.682, 2.277], [-1.594, 2.761, 2.917], [0.0, 0.0, 2.917], [1.594, 2.761, 2.917], [-1.594, 2.764, 4.856], [0.0, 0.003, 4.856], [1.595, 2.764, 4.86], [-3.189, 3.682, 5.516], [3.191, 3.686, 5.517], [-0.002, 3.685, 5.516], [-3.19, 3.68, 7.446], [-0.006, 3.688, 7.446], [-1.588, 0.928, 7.448], [1.595, 2.766, 8.089], [-1.598, 2.768, 8.127], [0.0, 5.522, 8.127], [1.616, 2.779, 10.0], [-1.6, 2.761, 10.057], [4.775, 2.765, 10.057], [0.013, 3.667, 10.711], [1.584, 0.947, 10.712], [-1.598, 0.924, 10.733], [0.169, 3.399, 12.504], [1.426, 1.22, 12.505], [3.176, 3.682, 12.863], [-3.984, 2.31, 13.895], [-1.592, 3.686, 13.895], [0.799, 2.306, 15.304], [3.776, 2.675, 15.312], [-2.178, 1.941, 15.313], [-1.59, 3.687, 16.575], [0.798, 5.069, 16.576], [3.189, 3.685, 17.895], [0.223, 3.306, 17.872], [1.377, 1.309, 17.873], [0.801, 5.066, 19.167], [-1.591, 3.686, 19.168], [0.794, 2.301, 20.459], [-2.166, 1.922, 20.467], [3.768, 2.691, 20.468], [-1.59, 3.688, 21.742], [0.804, 5.064, 21.743]]}, "structure_relaxed_in_r2scan": {"lattice_angstrom": [[4.783, 2.761, 0.0], [-4.783, 2.761, 0.0], [2.455, -0.431, 36.884]], "species": ["Hf", "Si", "Si", "Ni", "Ni", "Si", "Si", "Hf", "N", "N", "N", "N", "Ga", "Ga", "Ga", "N", "N", "Ga", "Ga", "Ga", "N", "N", "N", "Ga", "Ga", "Ga", "N", "N", "N", "Ga", "Ga", "Ga", "N", "N", "N", "Ga", "Ga", "Ga", "N", "N", "N", "Ga", "Ga", "Ga", "N", "N", "N", "Ga", "Ga", "Ga", "N", "N", "N", "Ga", "Ga", "Ga", "N", "N", "N", "Si", "Si", "Hf", "Ni", "Ni", "Hf", "Si", "Si", "Ni", "Ni", "Hf", "Si", "Si", "Ni", "Ni", "Hf", "Si", "Si", "Ni", "Ni"], "cartesian_positions_angstrom": [[0.772, 4.13, -13.746], [-1.089, 1.708, -13.817], [-2.252, 3.725, -13.815], [3.115, 2.671, -12.517], [0.682, 1.358, -12.519], [-0.044, 5.532, -10.764], [1.579, 2.712, -10.764], [-1.619, 2.741, -11.321], [3.167, 3.489, -10.027], [1.418, 0.997, -10.022], [0.196, 3.794, -10.11], [-1.585, 2.766, -7.494], [0.016, 3.691, -8.126], [1.58, 0.922, -8.082], [-1.6, 0.907, -8.084], [1.585, 2.763, -7.443], [-0.004, -0.009, -7.444], [-1.591, 2.763, -5.522], [-0.002, -0.005, -5.5], [1.589, 2.762, -5.5], [-3.186, 3.678, -4.871], [3.187, 3.686, -4.871], [-0.004, 3.679, -4.864], [-3.188, 3.682, -2.917], [3.188, 3.682, -2.917], [0.0, 3.682, -2.917], [-1.594, 2.761, -2.277], [0.0, 0.0, -2.277], [1.594, 2.761, -2.277], [-1.594, 2.761, -0.32], [0.0, 0.0, -0.32], [1.594, 2.761, -0.32], [-3.188, 3.682, 0.32], [3.188, 3.682, 0.32], [0.0, 3.682, 0.32], [-3.188, 3.682, 2.277], [3.188, 3.682, 2.277], [0.0, 3.682, 2.277], [-1.594, 2.761, 2.917], [0.0, 0.0, 2.917], [1.594, 2.761, 2.917], [-1.594, 2.762, 4.866], [0.0, 0.001, 4.866], [1.595, 2.763, 4.872], [-3.188, 3.68, 5.508], [3.192, 3.685, 5.508], [-0.002, 3.684, 5.508], [-3.189, 3.677, 7.459], [-0.006, 3.686, 7.459], [-1.586, 0.928, 7.459], [1.597, 2.765, 8.07], [-1.596, 2.765, 8.114], [0.0, 5.522, 8.113], [1.617, 2.777, 10.007], [-1.595, 2.761, 10.078], [4.78, 2.764, 10.076], [0.017, 3.672, 10.686], [1.591, 0.945, 10.687], [-1.596, 0.922, 10.708], [0.184, 3.371, 12.504], [1.41, 1.239, 12.504], [3.176, 3.678, 12.873], [-3.992, 2.306, 13.867], [-1.598, 3.68, 13.86], [0.791, 2.297, 15.369], [3.766, 2.662, 15.309], [-2.184, 1.94, 15.31], [-1.595, 3.681, 16.582], [0.792, 5.062, 16.57], [3.183, 3.68, 17.911], [0.221, 3.308, 17.89], [1.373, 1.292, 17.89], [0.797, 5.063, 19.191], [-1.594, 3.677, 19.187], [0.802, 2.298, 20.473], [-2.173, 1.919, 20.496], [3.767, 2.681, 20.492], [-1.599, 3.685, 21.775], [0.795, 5.046, 21.773]]}}], "notes_on_the_results": {"notes": ["in cell 1 the two interfaces together hold much more N than the semiconductor's formula gives, as the search could add and remove atoms; a real contact with less N to draw on could have another barrier", "at electron barriers under 0.29 eV the Fermi level is inside r²SCAN's own conduction band, whose electrons may hold the barrier up", "the search could add or remove atoms at the chemical potentials given, as if from a reservoir, and the interface energy includes what that gained; had the two crystals been their only source, with pure elements left over, the same cells would give 1.56 J/m², or less if those elements reacted in turn"]}, "run_times": ["structure search with the learned potential PET-MAD, 2 runs (79 to 133 atoms): 416 to 793 s each on 16 vCPUs (AMD EPYC).", "r²SCAN relaxation in our DFT code (79 atoms): 143 s on 16 vCPUs (AMD EPYC).", "r²SCAN single point in our DFT code (79 atoms): 298 s on 16 vCPUs (AMD EPYC)."]}